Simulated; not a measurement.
{"formula": "TlSr4Fe2O9", "space_group": "Fmm2", "property": "relaxed structure and formation energy", "method": {"name": "r²SCAN+U (U = 2.5 eV on Fe)", "program": "dft", "known_error": "On oxides and halides with a U in our tests, it missed measured formation enthalpies by 0.03 eV per atom and volumes by 1% on average. Its competing phases and elements may have used any of our builds. Put on one zero, their energies agreed within 0.13 meV per atom in nine of ten, but about one magnetic run in fifty ended in another state."}, "notes": ["A learned potential took the relaxation's first steps, and DFT finished it. No distortion of lower symmetry was looked for, except any that an order of spins or orbitals brings, so the crystal may be unstable against one.", "The values with spin–orbit coupling rest on a further run, with no atom moved and the spins started along c. All the others leave it out.", "The hull is built from a list of measured and predicted phases of these elements, in the same method. Most of those were relaxed by a learned potential and then loosely by DFT, which in a few left the potential's cell as it was.", "The energies of the metals with a U, and of O₂, F₂ and Cl₂, each have a shift that is fitted to measured formation enthalpies.", "The states at the Fermi level are averaged over about 0.1 eV.", "A label such as Sr1 counts that element's sites, in the structure's order.", "Our list of phases has no other structure of this formula, so none was compared.", "The relaxed crystal is itself among the listed phases, one from the Materials Project.", "r²SCAN+U can choose the wrong magnetic order, or give one to a crystal that really has none."], "caution": "Some of these results are doubtful; see the notes after them.", "values": {"formation_energy_eV_per_atom": -2.32, "energy_above_hull_meV_per_atom": 1, "band_gap_eV": 0.0, "states_at_fermi_level_per_eV_per_atom": 0.11, "unenhanced_sommerfeld_coefficient_mJ_per_K2_per_mol_of_atoms": 0.26, "density_g_per_cm3": 6.15, "volume_Å3_per_atom": 13.68, "magnetic_order": "antiferromagnetic", "kind_of_order_is_decided_in_this_method": false, "net_moment_μB_per_formula_unit": 0.0, "formation_energy_with_spin_orbit_eV_per_atom": -2.316, "band_gap_with_spin_orbit_eV": 0.0, "states_at_fermi_level_with_spin_orbit_per_eV_per_atom": 0.11, "dimensions_of_bonding": 3, "is_polar": true, "nearest_neighbours_Å": {"Fe–O": 1.9, "Tl–O": 2.09, "Sr–O": 2.5}, "neighbours": {"Tl": "5 O (2 at 2.09, 1 at 2.33 and 2 at 2.70 Å) [1 more O at 3.05 Å]", "Sr1 and Sr2": "9 O at 2.50 to 2.76 Å", "Fe": "6 O (4 at 1.90, 1 at 1.96 and 1 at 2.43 Å) [FeO₆ octahedron, uneven bonds, angles 84 to 95°]", "O1": "3 Tl (1 at 2.33 and 2 at 2.70 Å) and 2 Sr at 2.50 Å", "O2": "1 Tl at 2.09 Å, 1 Fe at 2.43 Å and 4 Sr (1 at 2.68, 2 at 2.71 and 1 at 2.76 Å)", "O3": "1 Fe at 1.96 Å and 5 Sr (1 at 2.50, 2 at 2.69 and 2 at 2.70 Å)", "O4": "2 Fe at 1.90 Å (170° apart) and 4 Sr (1 at 2.65, 1 at 2.66 and 2 at 2.68 Å)"}, "shortest_distances_of_other_pairs_Å": {"Sr–Fe": 3.19, "Tl–Sr": 3.55, "Sr–Sr": 3.75, "Tl–Tl": 3.79, "Fe–Fe": 3.79}, "lowest_mixture_of_other_formulas": [{"formula": "Sr2FeO4", "space_group": "I4/mmm", "share_of_atoms": 0.438, "formation_energy_eV_per_atom": -2.517, "structure_is_from": "the Materials Project"}, {"formula": "Sr3Fe2O6", "space_group": "I4/mmm", "share_of_atoms": 0.344, "formation_energy_eV_per_atom": -2.55, "structure_is_from": "the Materials Project"}, {"formula": "Tl2SrO4", "space_group": "Pnma", "share_of_atoms": 0.219, "formation_energy_eV_per_atom": -1.571, "structure_is_from": "the Materials Project"}], "energy_above_that_mixture_meV_per_atom": 1}, "structure": {"cell": {"a": 5.352, "b": 30.414, "c": 5.38}, "sites": [["Tl", "4a", 0, 0, 0], ["Sr", "8c", 0, 0.0818, 0.4713], ["Sr", "8c", 0, 0.2052, 0.4703], ["Fe", "8c", 0, 0.1483, 0.9703], ["O", "4a", 0, 0, 0.4333], ["O", "8c", 0, 0.0683, 0.9635], ["O", "8c", 0, 0.2127, 0.9701], ["O", "16e", 0.2497, 0.1428, 0.2204]], "relaxed_in": "r²SCAN+U (U = 2.5 eV on Fe)", "before_relaxation": {"source": "a calculated one from the Materials Project", "space_group": "Fmm2", "cell": {"a": 5.422, "b": 30.591, "c": 5.471}, "sites": [["Tl", "4a", 0, 0, 0], ["Sr", "8c", 0, 0.0822, 0.4734], ["Sr", "8c", 0, 0.2053, 0.4731], ["Fe", "8c", 0, 0.1486, 0.973], ["O", "4a", 0, 0, 0.4287], ["O", "8c", 0, 0.0687, 0.967], ["O", "8c", 0, 0.213, 0.973], ["O", "16e", 0.2497, 0.143, 0.2233]]}}, "notes_on_the_results": {"notes": ["Through its 5 O, Tl shares edges with 6 Sr, and corners with 6 Tl (Tl–O–Tl 98 to 165°), 2 Sr and 2 Fe. Through its 9 O, Sr1 shares faces with 5 Sr and 4 Fe, edges with 3 Tl, and corners with 1 Tl and 9 Sr. Through its 9 O, Sr2 shares faces with 5 Sr and 4 Fe, edges with 4 Sr, and corners with 8 Sr and 1 Fe. Through its 6 O, Fe shares faces with 8 Sr, and corners with 1 Tl, 1 Sr and 4 Fe (Fe–O–Fe 170°).", "The formation energy is relative to hcp Tl, fcc Sr (ferromagnetic in r²SCAN, unlike the real metal; the moments lower that metal by about 8 meV per Sr atom), Fe's fitted energy and O₂'s fitted energy.", "The magnetic order is undecided, since the lowest states are too close to rank with confidence.", "Occupations of the d shells' natural orbitals, out of 1 for each spin, with U = 2.5 eV on Fe: Fe, majority 1.00 × 3, 0.98, 0.87 and minority 0.28 × 2, 0.15, 0.14 × 2.", "The electrons with a U may settle in several states, and this is the lowest that a search found in this cell.", "The crystal comes out as a metal with its U, which suits insulators: a U favours moments, and an order of charges or orbitals that would open a gap can be missed."]}, "run_times": {"relaxation_and_ground_state": ["r²SCAN+U single point, 10 runs (16 atoms): from 12 s (25 k-points, spin-polarised, light settings) to 56 s (120 k-points, spin-polarised, light settings) on 4 vCPUs, summing to 4.0 min.", "r²SCAN+U single point, 15 runs (spin-polarised): from 8 s (16 atoms, 144 k-points, light settings) to 2.1 min (64 atoms, 36 k-points, light settings) on 16 vCPUs, summing to 11 min.", "r²SCAN+U search for the lowest filling of the orbitals, 2 runs (16 atoms, 15 k-points, spin-polarised, light settings): 18 to 47 s each on 4 vCPUs (Intel Xeon).", "r²SCAN+U relaxation, 2 runs (spin-polarised): 38 s (16 atoms, 200 k-points, 6 steps) and 13 min (64 atoms, 60 k-points, 13 steps) on 16 vCPUs.", "r²SCAN+U single point with band energies (16 atoms, 480 k-points, bands at 288 k-points, spin-polarised): 2.7 min on 16 vCPUs (Intel Xeon).", "r²SCAN+U single point with density of states (16 atoms, 81 k-points, 648-point k-mesh for the density of states, spin-polarised): 27 s on 16 vCPUs (AMD EPYC).", "r²SCAN+U+SOC single point with density of states (16 atoms, 81 k-points, 648-point k-mesh for the density of states): 3.9 min on 16 vCPUs (Intel Xeon).", "Together these used 8.6 vCPU-hours."]}}